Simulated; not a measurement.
{"formula": "CuMgMn3O8", "space_group": "Cm", "property": "dielectric response", "method": {"name": "r²SCAN+U (U = 1.7 eV on Mn) finite displacements for the vibrations and the Born charges, by forces and Berry phases, and HSE06 perturbation theory for the electronic permittivity, at 0 K, in its magnetic order", "program": "dft", "known_error": "In our tests of this method on magnetic insulators in which HSE06 gave a value, most of them with a U, the electronic permittivity was typically 5% from the measured one (12 crystals, whose mean errors reached 10%), and the static one typically 7% (15, many measured at room temperature, whose mean errors reached 21%)."}, "notes": ["Perturbation theory here doesn't take r²SCAN with spin, so the electronic permittivity is HSE06's, on the same structure.", "The indices and the reflectance, at normal incidence, hold well below the gap and above the vibrations, and the polarisability is by Clausius and Mossotti's relation. A single permittivity is a mean over directions, and the single index and the reflectance follow from the mean electronic permittivity. The principal indices are listed lowest first, and the birefringence is their spread.", "Tensors have x along a and y in the plane of a and b, and a Born tensor is that of the atom at its site's listed position, with a row for each direction of the field. An element's sites are numbered in the structure's order.", "The listed frequencies are harmonic, at Γ and transverse, with each degenerate set given once. Stability away from Γ wasn't calculated.", "The static permittivity is for a cell that keeps its shape, so it leaves out any part from a piezoelectric strain.", "The remaining notes are on the crystal's structure and ground state.", "r²SCAN binds monovalent Cu in oxides too weakly against divalent Cu and the metal, by about 0.1 eV for each Cu atom in our test against measurement. So it makes Cu₂O unstable against CuO and Cu, though the real one is stable.", "r²SCAN+U can choose the wrong magnetic order, or give one to a crystal that really has none."], "caution": "Some of these results are doubtful; see the notes after them.", "values": {"static_permittivity": 11.9, "electronic_permittivity": 5.16, "ionic_permittivity": 6.76, "refractive_index": 2.27, "principal_refractive_indices": [2.028, 2.361, 2.405], "birefringence": 0.377, "reflectance_below_the_gap": 0.151, "electronic_polarisability_Å3_per_formula_unit": 19.4, "static_permittivity_tensor": [[8.25, 0, 2.29], [0, 14.6, 0], [2.29, 0, 12.9]], "electronic_permittivity_tensor": [[4.27, 0, 0.46], [0, 5.78, 0], [0.46, 0, 5.42]], "born_charges_e": [{"site": "Cu", "mean": 1.92, "tensor": [[2.99, 0, -0.74], [0, 1.18, 0], [-0.87, 0, 1.59]]}, {"site": "Mg", "mean": 2.22, "tensor": [[2.4, 0, -0.25], [0, 2.12, 0], [-0.15, 0, 2.13]]}, {"site": "Mn1", "mean": 3.86, "tensor": [[1.91, 0, 0.59], [0, 2.96, 0], [0.16, 0, 6.69]]}, {"site": "Mn2", "mean": 3.88, "tensor": [[2.58, 0.88, 1.23], [1.8, 5.87, 0.38], [1.29, 0.99, 3.18]]}, {"site": "O1", "mean": -2.33, "tensor": [[-1.49, 0, 0.33], [0, -3.76, 0], [0.08, 0, -1.73]]}, {"site": "O2", "mean": -2.22, "tensor": [[-1.54, 0, -0.49], [0, -2.66, 0], [-0.53, 0, -2.46]]}, {"site": "O3", "mean": -1.7, "tensor": [[-0.86, 0, -0.58], [0, -2.19, 0], [-0.56, 0, -2.05]]}, {"site": "O4", "mean": -1.84, "tensor": [[-1.13, 0, 0.14], [0, -3.37, 0], [0.05, 0, -1.01]]}, {"site": "O5", "mean": -2.15, "tensor": [[-2.1, -0.14, -0.4], [-0.36, -1.77, -0.68], [-0.23, -0.83, -2.6]]}, {"site": "O6", "mean": -1.67, "tensor": [[-1.62, -0.21, -0.32], [-0.39, -1.24, -0.77], [-0.15, -0.81, -2.16]]}], "infrared_active_frequencies_cm-1": [128, 176, 193, 217, 248, 249, 269, 286, 299, 320, 335, 364, 377, 391, 417, 431, 440, 442, 454, 472, 476, 482, 492, 505, 505, 531, 538, 554, 560, 605, 611, 617, 624, 636, 653, 690], "permittivity_that_each_adds": [0.09, 0.0, 0.0, 0.04, 0.01, 0.02, 0.08, 0.0, 0.15, 0.34, 0.02, 0.31, 0.07, 0.13, 0.12, 1.47, 1.82, 1.09, 0.1, 0.01, 0.17, 0.01, 0.12, 0.02, 0.03, 0.03, 0.09, 0.0, 0.03, 0.0, 0.03, 0.06, 0.08, 0.07, 0.04, 0.07], "other_optical_frequencies_cm-1": [], "highest_polar_longitudinal_frequency_cm-1": 737}, "structure": {"cell": {"a": 10.619, "b": 5.732, "c": 5.728, "beta": 126.55}, "sites": [["Cu", "2a", 0, 0, 0], ["Mg", "2a", 0.3851, 0, 0.6404], ["Mn", "2a", 0.9979, 0, 0.4877], ["Mn", "4b", 0.2501, 0.2554, 0.9957], ["O", "2a", 0.2616, 0, 0.2228], ["O", "2a", 0.2299, 0, 0.743], ["O", "2a", 0.7749, 0, 0.2476], ["O", "2a", 0.7296, 0, 0.7686], ["O", "4b", 0.0224, 0.2249, 0.7657], ["O", "4b", 0.4691, 0.2778, 0.2208]], "relaxed_in": "r²SCAN+U (U = 1.7 eV on Mn)", "starting_structure": "a calculated one from the Materials Project"}, "ground_state": {"method": "r²SCAN+U", "program": "dft", "energy_above_hull_meV_per_atom": 68, "magnetic_order": "antiferromagnetic"}, "notes_on_the_results": {"notes": ["Of the 6.76 that the ions add to the mean permittivity, 1.82 comes from the vibration at 440 cm⁻¹ (kinetic energy 72% O and 22% Mn), 1.47 from that at 431 cm⁻¹ (82% O and 16% Mn) and 1.09 from that at 442 cm⁻¹ (83% O and 13% Mn). The lowest vibration that adds 0.1 or more is at 299 cm⁻¹ (56% O, 28% Mn and 13% Mg), and adds 0.15. The polar vibrations' mean frequency, weighted by what each adds and taken over inverse squares, is 416 cm⁻¹. That leaves out those under 217 cm⁻¹, which together add only 0.09.", "The lowest optical vibration's kinetic energy is 72% Cu and 20% Mn, and the highest one's 90% O.", "Where the gap without exact exchange is narrow or closed, as it is here, HSE06's electronic permittivity can be far off.", "For comparison, the crystal was relaxed again and calculated wholly in PBEsol, with a U of 7 eV on Cu and 3.9 eV on Mn. Its volume there is 0.7% larger. Its gap on the k-mesh is then 0.86 eV. That gives a mean electronic permittivity of 6.07 and a static one of 12.1, with the lowest vibration at 128 cm⁻¹. That relaxation, and any run in PBEsol with phonons or Berry phases, count in this record's times, but not in its values.", "The remaining notes are on the crystal's structure and ground state.", "In rougher runs, whose k-points may differ, another magnetic order lies only 1.9 meV per Cu or Mn atom above the one that is given, and has a gap in r²SCAN+U that is about 0.3 eV narrower.", "The crystal has moments on Cu, which has no U, and in our tests on such compounds the gap in r²SCAN+U was typically a third of HSE06's."]}, "run_times": {"this_property": ["r²SCAN+U finite-difference Γ-point phonons with their ground state (26 atoms, 98 k-points, spin-polarised): 23 min on 16 vCPUs (Intel Xeon).", "r²SCAN+U single point with Berry-phase polarisation, 47 runs (26 atoms, 7×7×7 k-mesh, spin-polarised): 83 s to 6.6 min each on 16 vCPUs (Intel Xeon), summing to 2.8 h.", "HSE06 single point (26 atoms, 30 k-points, spin-polarised): 72 s on 16 vCPUs (Intel Xeon).", "HSE06 DFPT permittivity and Born charges with their ground state (26 atoms, 30 k-points, further k-points of its own for the field's response, spin-polarised): 8.2 min on 32 vCPUs (Intel Xeon).", "PBEsol+U single point, 2 runs (26 atoms, 32 k-points, spin-polarised): 22 to 26 s each on 4 vCPUs (Intel Xeon).", "PBEsol+U single point, 2 runs (26 atoms, spin-polarised): 46 s (160 k-points) and 49 s (192 k-points) on 16 vCPUs (Intel Xeon).", "PBEsol+U search for the lowest filling of the orbitals (26 atoms, 15 k-points, spin-polarised, light settings): 37 s on 4 vCPUs (Intel Xeon).", "PBEsol+U relaxation (26 atoms, 72 k-points, spin-polarised, 7 steps): 42 s on 16 vCPUs (Intel Xeon).", "PBEsol+U single point with band energies, 2 runs (26 atoms, 160 k-points, spin-polarised): 69 s (bands at 10 k-points) and 1.7 min (bands at 131 k-points) on 16 vCPUs (Intel Xeon).", "PBEsol+U DFPT Γ-point phonons, permittivity and Born charges with their ground state (26 atoms, 98 k-points, further k-points of its own for the field's response, spin-polarised): 19 min on 16 vCPUs (Intel Xeon).", "Together these used 62 vCPU-hours."]}}